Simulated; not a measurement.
{"material": "amorphous SiO₂/largely crystalline HfO₂ with an oxide layer of 75% Gd and 25% Dy", "family": "dipole layers between amorphous silica and largely crystalline hafnia", "design": {"dopant": "Dy", "codopant": "Gd", "share": 75}, "added_cations_1e14_per_cm2": {"Dy": 1.81, "Gd": 5.44}, "method": "Learned potentials made this structure. NEP89 quenched the two films, and PET-MAD relaxed them, and then, with every mass set to 25 u, melted the middle of the stack at 5000 K, held it at 3200 K for 4.5 ps, cooled it to 1400 K in 9 ps and then to 100 K, and relaxed it. r²SCAN in VASP at 420 eV (PAW, Γ point, dipole correction) then relaxed it for up to 12 steps, towards 0.12 eV/Å. Atoms tagged 0 stayed where the potentials put them, and those tagged 2 moved as one body. A threshold shift is the vacuum step of a blank, which is the same stack with a layer of HfO₂, less this stack's. The learned potential is poor for open 4f shells, so it melted Y in place of Dy, and only the DFT relaxation tells the two apart. There Dy is trivalent, with its 4f electrons held in the core, so their levels are left out of the gap. The learned potential is poor for open 4f shells, so it melted Y in place of Gd, and only the DFT relaxation tells the two apart. There Gd is trivalent, with its 4f electrons held in the core, so their levels are left out of the gap. Our DFT code has no PAW file of Eu, Gd or Yb with 4f in the core, so VASP calculated these cells. The undoped ones are our DFT code's.", "check_against_measurements": "This method missed its check: for six elements, differences between mean shifts were 0.32 V off, where 0.25 was allowed and predicting no change gives 0.44. That supports a large change's direction, and not its size. The other quantities are unchecked. Measured with Dy alone, in other stacks: about −0.25 V from a 1 nm cap, of which an unknown share reached the interface (Van Elshocht et al., Journal of Vacuum Science and Technology B 27, 209, 2009). Measured with Gd alone, in other stacks: about −0.35 V from a cap of unknown dose, though +0.11 V without the gate's silicon overlayer (Caraveo-Frescas et al., Applied Physics Letters, 2012).", "limits": "There is no silicon channel, gate metal or fixed charge, and the layer was put at the interface by hand. The potentials have no explicit long-range electrostatics. PET-MAD's energies favour large dipoles more than r²SCAN's do, so it probably exaggerates differences between layers. The slab's free faces can set its gap. The melt's height is fixed by an assumed volume for each oxide, which the added thickness mostly repeats.", "note": "This is one small glass. Its step scatters from glass to glass by 0.6 to 1.2 V, depending on the layer, so only the mean of many is a prediction. A state's shares are of its weight inside VASP's PAW spheres, and another division would give other shares.", "caution": "Some of these results are doubtful; see the notes after them.", "zero_of_the_shifts": "The blank only adds HfO₂ to HfO₂, which should shift nothing, yet its vacuum step lies 0.26 ± 0.05 V from that of the stack with no layer, for an unknown cause. So the zero of these shifts is unsure by about that much, and those from the blank were mostly more negative than the measured ones.", "threshold_shift_of_all_cells_V": {"mean": -0.475, "standard_error": 0.069, "cells": 128, "mean_from_the_stack_with_no_layer": -0.21}, "r2SCAN": {"vacuum_step_hafnia_less_silica_eV": -1.947, "slab_gap_eV": 3.883, "highest_filled_state_shares": {"O": 0.93, "Si": 0.02, "Hf": 0.0, "Gd": 0.06, "Dy": 0.0}, "lowest_empty_state_shares": {"O": 0.16, "Si": 0.0, "Hf": 0.8, "Gd": 0.03, "Dy": 0.0}, "threshold_shift_V": 0.093, "largest_force_left_eV_per_angstrom": 0.25, "dopants": {"Dy": {"effective_coordination_number": 5.18, "oxygen_bond_angstrom": 2.25, "share_of_its_oxygens_on_Si": 0.7, "share_of_its_oxygens_on_Hf": 0.2}, "Gd": {"effective_coordination_number": 5.34, "oxygen_bond_angstrom": 2.28, "share_of_its_oxygens_on_Si": 0.42, "share_of_its_oxygens_on_Hf": 0.58}}, "Si_O_Si_bridges": 40, "oxygens_on_one_Si": 16, "O_O_bonds": 0}, "structure_from_the_learned_potentials": {"cell_angstrom": [10.5, 10.5, 29.0], "elements": "O O O O O O O O O O Si O O Si O Si O Si Si Si O O Si O Si Si O O O O O O O O O Si Si Si Si O O O O Si Si Si Si O O O O O O Si O Si Si Si O Si Si O O O Si O O O O O O O Hf O O Hf O O O Hf Hf O Hf O Hf Hf Hf Hf O Hf O O Hf O O O Hf Hf Hf O O O O O O O O O O O O Hf Hf O Hf Hf O O O Hf O O Hf O O O O O Hf O O O O O O Hf O O Hf O O O O Hf Gd O Gd Dy Gd O Gd O O O Gd O Dy O O O O O O Gd", "tags": "00000010100110011001011100111000000101111111001101010010101110101011111111121122221111221121212211222221111222121122121111112121212212212211222211111111111111111111", "positions_angstrom": [[5.554, 1.892, 6.075], [6.562, 4.452, 5.567], [10.26, 9.547, 7.512], [0.335, 1.472, 8.631], [4.855, 10.169, 7.439], [3.696, 0.195, 5.099], [7.216, 6.676, 13.668], [0.95, 10.071, 5.185], [1.952, 5.519, 15.14], [6.982, 8.707, 7.54], [5.445, 3.518, 6.369], [4.378, 8.691, 11.901], [3.131, 1.307, 18.045], [2.313, 3.588, 6.003], [0.058, 5.784, 7.778], [3.161, 7.932, 9.052], [2.557, 7.366, 13.21], [0.138, 5.9, 6.163], [1.889, 1.726, 8.235], [3.574, 7.28, 11.946], [4.656, 7.613, 8.344], [1.894, 7.575, 8.233], [1.451, 6.283, 13.737], [8.189, 4.001, 9.483], [2.177, 0.62, 5.559], [10.296, 10.442, 8.841], [6.289, 4.33, 12.605], [4.156, 0.794, 11.418], [8.569, 2.371, 11.544], [8.821, 9.131, 5.482], [3.919, 3.954, 5.911], [5.776, 3.847, 7.959], [0.394, 7.495, 5.814], [2.238, 0.575, 7.167], [6.264, 9.827, 5.299], [4.421, 9.832, 10.729], [7.304, 8.705, 5.927], [5.022, 2.796, 14.851], [0.927, 3.738, 12.147], [10.492, 6.847, 14.021], [0.526, 9.739, 10.167], [6.063, 5.294, 10.055], [2.838, 7.061, 10.483], [3.403, 2.182, 10.962], [7.601, 5.665, 6.009], [6.919, 4.729, 8.763], [9.498, 9.222, 10.718], [9.526, 7.632, 10.526], [7.612, 5.646, 7.631], [2.047, 2.536, 11.865], [9.173, 5.46, 5.562], [4.801, 1.77, 16.178], [2.057, 3.175, 7.55], [10.387, 9.056, 5.97], [8.813, 10.222, 9.555], [5.102, 0.3, 5.955], [5.296, 4.752, 11.391], [5.566, 8.991, 8.305], [0.064, 3.997, 10.763], [3.784, 0.558, 16.719], [8.895, 3.779, 10.921], [7.103, 7.134, 5.472], [4.484, 5.97, 12.074], [1.957, 2.213, 5.136], [7.578, 5.158, 13.203], [1.336, 4.87, 5.653], [3.266, 9.456, 9.65], [8.098, 4.554, 14.635], [3.722, 2.649, 13.958], [0.198, 3.216, 13.492], [2.875, 1.817, 9.497], [8.984, 9.615, 12.207], [6.818, 0.826, 16.125], [10.428, 9.542, 18.012], [8.371, 4.389, 19.978], [1.363, 7.176, 22.369], [1.285, 4.429, 19.878], [0.97, 2.51, 16.118], [8.363, 5.81, 23.845], [10.114, 4.511, 23.474], [4.866, 1.927, 22.372], [4.866, 5.807, 23.841], [10.054, 5.507, 19.675], [8.313, 1.715, 20.256], [3.525, 5.408, 16.396], [8.55, 8.331, 18.026], [6.612, 9.76, 23.471], [6.616, 4.514, 23.472], [10.37, 0.469, 14.318], [6.57, 0.446, 19.798], [6.612, 8.287, 22.079], [9.941, 4.279, 17.852], [1.362, 1.925, 22.373], [1.424, 6.914, 20.253], [1.362, 8.616, 23.894], [8.361, 0.558, 23.848], [4.7, 8.219, 18.072], [10.053, 0.266, 19.836], [10.111, 9.761, 23.472], [3.114, 3.037, 22.088], [10.114, 3.037, 22.086], [8.36, 8.617, 23.891], [4.867, 3.367, 23.898], [2.874, 6.861, 18.064], [1.304, 9.601, 20.173], [4.834, 6.49, 19.963], [6.668, 7.442, 18.267], [4.86, 0.558, 23.844], [10.114, 8.287, 22.082], [3.113, 8.288, 22.082], [8.084, 10.048, 17.102], [8.363, 7.175, 22.367], [2.937, 5.594, 19.726], [6.743, 1.625, 18.172], [4.862, 7.176, 22.367], [3.114, 4.511, 23.474], [1.506, 1.607, 20.204], [1.364, 5.806, 23.842], [2.973, 9.332, 18.252], [6.829, 5.824, 19.645], [10.206, 7.01, 18.288], [8.403, 7.471, 16.168], [1.328, 8.252, 18.704], [4.368, 3.473, 11.0], [8.364, 3.368, 23.898], [8.31, 9.674, 19.723], [10.111, 5.758, 21.886], [6.963, 4.695, 17.938], [8.364, 1.924, 22.374], [3.246, 4.35, 18.07], [1.363, 3.365, 23.901], [3.106, 0.509, 21.887], [5.024, 4.34, 15.51], [3.113, 5.76, 21.888], [10.109, 0.509, 21.889], [3.162, 0.278, 19.821], [4.863, 8.615, 23.895], [6.61, 0.509, 21.888], [8.291, 2.967, 18.442], [4.823, 1.512, 20.306], [1.36, 0.557, 23.846], [6.615, 5.759, 21.884], [6.616, 3.038, 22.085], [3.112, 9.762, 23.472], [1.467, 2.858, 18.334], [5.769, 9.602, 9.831], [10.053, 0.603, 16.435], [8.548, 1.096, 13.237], [8.705, 8.229, 14.052], [5.099, 9.508, 19.636], [10.038, 4.073, 15.57], [8.42, 6.943, 20.157], [4.827, 6.898, 16.404], [7.563, 10.185, 14.609], [6.841, 5.956, 16.058], [1.541, 5.204, 12.472], [1.81, 1.608, 14.234], [8.632, 5.026, 11.975], [5.053, 9.954, 16.88], [10.027, 1.682, 18.421], [6.456, 2.138, 14.45], [2.647, 0.189, 15.674], [8.503, 2.226, 16.296], [0.573, 6.472, 9.598]]}, "structure_after_r2SCAN": {"cell_angstrom": [10.5, 10.5, 29.0], "elements": "O O O O O O O O O O Si O O Si O Si O Si Si Si O O Si O Si Si O O O O O O O O O Si Si Si Si O O O O Si Si Si Si O O O O O O Si O Si Si Si O Si Si O O O Si O O O O O O O Hf O O Hf O O O Hf Hf O Hf O Hf Hf Hf Hf O Hf O O Hf O O O Hf Hf Hf O O O O O O O O O O O O Hf Hf O Hf Hf O O O Hf O O Hf O O O O O Hf O O O O O O Hf O O Hf O O O O Hf Gd O Gd Dy Gd O Gd O O O Gd O Dy O O O O O O Gd", "tags": "00000010100110011001011100111000000101111111001101010010101110101011111111121122221111221121212211222221111222121122121111112121212212212211222211111111111111111111", "positions_angstrom": [[5.554, 1.892, 6.075], [6.562, 4.452, 5.567], [10.26, 9.547, 7.512], [0.335, 1.472, 8.631], [4.855, 10.169, 7.439], [3.696, 0.195, 5.099], [7.54, 6.452, 13.563], [0.95, 10.071, 5.185], [2.282, 5.151, 14.937], [6.982, 8.707, 7.54], [5.445, 3.518, 6.369], [4.502, 8.598, 11.937], [3.55, 0.862, 17.747], [2.313, 3.588, 6.003], [0.058, 5.784, 7.778], [3.196, 7.868, 9.097], [2.679, 7.183, 13.17], [0.138, 5.9, 6.163], [1.889, 1.726, 8.235], [3.746, 7.157, 11.943], [4.656, 7.613, 8.344], [1.885, 7.547, 8.333], [1.675, 5.992, 13.634], [8.179, 3.883, 9.387], [2.177, 0.62, 5.559], [10.296, 10.442, 8.841], [6.512, 4.166, 12.484], [4.281, 0.726, 11.385], [8.726, 2.18, 11.38], [8.821, 9.131, 5.482], [3.919, 3.954, 5.911], [5.776, 3.847, 7.959], [0.394, 7.495, 5.814], [2.238, 0.575, 7.167], [6.264, 9.827, 5.299], [4.504, 9.742, 10.758], [7.304, 8.705, 5.927], [5.419, 2.487, 14.594], [1.031, 3.534, 11.962], [10.712, 6.465, 14.024], [0.515, 9.784, 10.196], [6.144, 5.334, 10.065], [3.019, 6.918, 10.488], [3.58, 2.11, 10.861], [7.601, 5.665, 6.009], [6.919, 4.729, 8.763], [9.492, 9.218, 10.7], [9.61, 7.615, 10.654], [7.612, 5.646, 7.631], [2.229, 2.424, 11.756], [9.173, 5.46, 5.562], [5.164, 1.463, 15.916], [2.057, 3.175, 7.55], [10.387, 9.056, 5.97], [8.801, 10.159, 9.508], [5.102, 0.3, 5.955], [5.44, 4.668, 11.375], [5.566, 8.991, 8.305], [0.201, 3.767, 10.559], [4.149, 0.214, 16.364], [9.021, 3.577, 10.725], [7.103, 7.134, 5.472], [4.657, 5.851, 12.157], [1.957, 2.213, 5.136], [7.854, 4.946, 13.037], [1.336, 4.87, 5.653], [3.29, 9.37, 9.75], [8.417, 4.244, 14.402], [4.124, 2.361, 13.696], [0.295, 2.929, 13.267], [2.977, 1.758, 9.421], [8.92, 9.623, 12.162], [7.167, 0.581, 16.108], [10.758, 9.096, 17.696], [8.854, 3.944, 19.76], [1.85, 6.661, 22.048], [1.772, 3.991, 19.603], [1.321, 2.162, 15.793], [8.85, 5.295, 23.524], [10.6, 3.996, 23.153], [5.352, 1.412, 22.051], [5.352, 5.292, 23.52], [10.539, 5.058, 19.405], [8.796, 1.229, 19.935], [3.924, 5.079, 16.114], [8.922, 7.89, 17.985], [7.098, 9.244, 23.15], [7.103, 3.999, 23.151], [10.808, 0.167, 13.959], [7.138, -0.047, 19.404], [7.098, 7.772, 21.758], [10.416, 3.866, 17.659], [1.849, 1.41, 22.052], [1.903, 6.469, 19.926], [1.849, 8.101, 23.573], [8.848, 0.043, 23.528], [5.135, 7.902, 17.674], [10.572, -0.182, 19.532], [10.598, 9.246, 23.151], [3.601, 2.521, 21.767], [10.6, 2.522, 21.765], [8.847, 8.101, 23.57], [5.353, 2.852, 23.578], [3.34, 6.45, 17.759], [1.757, 9.121, 19.833], [5.298, 5.938, 19.755], [7.036, 6.949, 18.02], [5.346, 0.042, 23.523], [10.6, 7.772, 21.761], [3.6, 7.773, 21.761], [7.954, 9.698, 17.475], [8.849, 6.66, 22.046], [3.413, 5.156, 19.414], [7.076, 1.462, 17.994], [5.349, 6.66, 22.046], [3.601, 3.996, 23.153], [1.971, 1.117, 19.906], [1.851, 5.291, 23.522], [3.4, 8.904, 17.932], [7.264, 5.342, 19.381], [10.628, 6.575, 18.034], [8.759, 7.346, 16.024], [1.75, 7.811, 18.375], [4.524, 3.414, 10.896], [8.851, 2.853, 23.578], [8.907, 9.16, 19.674], [10.597, 5.243, 21.566], [7.496, 4.293, 17.678], [8.85, 1.409, 22.053], [3.695, 3.96, 17.73], [1.849, 2.85, 23.581], [3.592, -0.006, 21.567], [5.433, 4.01, 15.278], [3.6, 5.245, 21.567], [10.596, -0.006, 21.568], [3.681, -0.175, 19.511], [5.35, 8.1, 23.574], [7.097, -0.006, 21.567], [8.774, 2.566, 18.238], [5.31, 1.005, 19.991], [1.847, 0.041, 23.525], [7.102, 5.244, 21.563], [7.103, 2.523, 21.764], [3.598, 9.247, 23.151], [1.907, 2.428, 18.031], [5.823, 9.548, 9.831], [10.358, 0.178, 16.076], [8.881, 1.076, 13.186], [9.065, 8.027, 13.866], [5.564, 9.071, 19.274], [10.395, 3.813, 15.39], [8.856, 6.489, 19.826], [5.216, 6.585, 16.05], [8.376, 10.025, 14.886], [7.26, 5.671, 15.888], [1.648, 5.001, 12.306], [2.156, 1.322, 13.939], [8.858, 4.856, 11.77], [5.41, 9.621, 16.5], [10.472, 1.235, 18.11], [6.851, 1.768, 14.243], [3.026, -0.129, 15.305], [8.886, 1.922, 16.129], [0.6, 6.363, 9.646]]}, "notes_on_the_results": {"known_limit": "Where our DFT code holds a lanthanide's 4f shell in the core, it uses pslibrary's PAW files with an added f projector. That projector was set by agreement with VASP, so a repeat in VASP isn't wholly independent. "}, "run_times": ["melt and quench of 2 cells with the learned potential PET-MAD, 64 runs (164 atoms): 1,963 to 4,196 s each on 4 vCPUs (AMD EPYC, Intel Xeon).", "r²SCAN relaxation in VASP, 128 runs (164 atoms): 984 to 3,728 s each on 16 vCPUs (AMD EPYC, Intel Xeon).", "HSE06 single point in VASP, 4 runs (164 atoms): 1,331 to 1,927 s each on 16 vCPUs (AMD EPYC, Intel Xeon)."]}